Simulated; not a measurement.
{"formula": "Na4B2O5", "space_group": "C2/c", "property": "electric field gradients and quadrupole couplings", "method": {"name": "r²SCAN", "program": "dft", "known_error": "In our tests on 74 crystals, 83 quadrupole couplings of various elements lay typically 10% from the measured ones, and within 25% four times in five, though small ones can be far off."}, "notes": ["The gradients are for atoms at rest. Vzz is the tensor's principal value of largest size. A coupling is the size of eQVzz/h, for the isotope's tabulated quadrupole moment Q (Stone, IAEA, INDC(NDS)-0833, 2021). A site's number counts its element's sites in the structure's order.", "The remaining notes are on the crystal's structure and ground state.", "The gap in r²SCAN is typically 20 to 30% too narrow, by our tests."], "caution": "Some of these results are doubtful; see the notes after them.", "values": {"sites": {"Na1": {"Vzz_1e21_V_per_m2": -1.0, "asymmetry": 0.82, "isotope": "23Na", "quadrupole_coupling_size_MHz": 2.53, "highest_NQR_line_MHz": 1.4}, "Na2": {"Vzz_1e21_V_per_m2": -1.15, "asymmetry": 0.4, "isotope": "23Na", "quadrupole_coupling_size_MHz": 2.89, "highest_NQR_line_MHz": 1.48}, "B": {"Vzz_1e21_V_per_m2": 2.61, "asymmetry": 0.53, "Vzz_axis": "at 89° to its shortest bond (to O)", "isotope": "11B", "quadrupole_coupling_size_MHz": 2.56, "highest_NQR_line_MHz": 1.34}, "O1": {"Vzz_1e21_V_per_m2": 8.41, "asymmetry": 0.46, "isotope": "17O", "quadrupole_coupling_size_MHz": 5.21, "highest_NQR_line_MHz": 1.5}, "O2": {"Vzz_1e21_V_per_m2": -6.71, "asymmetry": 0.44, "isotope": "17O", "quadrupole_coupling_size_MHz": 4.15, "highest_NQR_line_MHz": 1.2}, "O3": {"Vzz_1e21_V_per_m2": -6.63, "asymmetry": 0.44, "isotope": "17O", "quadrupole_coupling_size_MHz": 4.1, "highest_NQR_line_MHz": 1.19}}}, "structure": {"cell": {"a": 10.605, "b": 7.965, "c": 6.213, "beta": 110.46}, "sites": [["Na", "8f", 0.133, 0.0368, 0.4226], ["Na", "8f", 0.1417, 0.3267, 0.7734], ["B", "8f", 0.0914, 0.3377, 0.1669], ["O", "4e", 0, 0.4279, 0.25], ["O", "8f", 0.0452, 0.197, 0.0397], ["O", "8f", 0.2167, 0.4021, 0.2152]], "relaxed_in": "r²SCAN", "starting_structure": "a measured one from the Crystallography Open Database"}, "ground_state": {"method": "r²SCAN", "program": "dft", "energy_above_hull_meV_per_atom": 0, "magnetic_order": "none"}, "notes_on_the_results": {"notes": ["By Löwdin's projections, B's p orbital along the axis of Vzz holds 0.59 electrons, and the two across it 0.65 each on average. These counts move charge from anions to cations, so they compare only between sites with like neighbours, and to about 0.03 electron. In our tests an imbalance of under 0.2 electron followed the gradient poorly.", "Where the asymmetry is near 1, Vzz's sign and axis say little."]}, "run_times": {"this_property": ["r²SCAN single point with electric field gradients (22 atoms, 175 k-points): 7 s on 16 vCPUs (AMD EPYC).", "r²SCAN single point (22 atoms, 175 k-points): 10 s on 16 vCPUs (AMD EPYC).", "Together these used 4.5 vCPU-minutes."]}}